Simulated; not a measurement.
{"formula": "ZnP2N4", "space_group": "R-3", "property": "refractive index and optical absorption", "method": {"name": "r²SCAN by independent particles, moved to HSE06's gap, without excitons, local fields, phonons or spin–orbit coupling", "program": "dft", "known_error": "In our tests on 54 crystals with direct gaps over 1.2 eV, it missed the refractive index measured below the gap by 3% on average, while Abbe numbers were about a quarter too high, and absorption near the edge was often only half the measured."}, "notes": ["Coordinates of k are in the reciprocal axes of the conventional cell.", "The remaining notes are on the crystal's structure and ground state.", "The gap in r²SCAN is typically 20 to 30% too narrow, by our tests."], "values": {"refractive_index_at_long_wavelengths": 2.03, "electronic_permittivity": 4.13, "refractive_index_at_589_nm": 2.06, "refractive_index_at_589_nm_by_polarisation": {"across c": 2.05, "along c": 2.08}, "birefringence_at_long_wavelengths": 0.026, "birefringence_at_589_nm": 0.027, "abbe_number": 47, "onset_of_direct_absorption_at_1_per_μm_eV": 6.03, "onset_above_band_gap_eV": 0.12, "onset_of_direct_absorption_at_10_per_μm_eV": 6.47, "direct_absorption_at_589_nm_per_μm": 0, "efficiency_of_an_ideal_solar_cell_0.5_μm_thick_by_direct_absorption_percent": 0.0}, "structure": {"cell": {"a": 13.271, "c": 8.724}, "sites": [["Zn", "18f", 0.0179, 0.2123, 0.2548], ["P", "18f", 0.004, 0.2024, 0.9173], ["P", "18f", 0.0223, 0.2147, 0.584], ["N", "18f", 0.0031, 0.6509, 0.7524], ["N", "18f", 0.0613, 0.194, 0.7537], ["N", "18f", 0.0886, 0.2122, 0.0568], ["N", "18f", 0.1069, 0.2172, 0.4462]], "relaxed_in": "r²SCAN", "starting_structure": "a guess, made by putting other elements into another crystal's structure, and relaxing or resizing it with learned potentials"}, "ground_state": {"method": "r²SCAN", "program": "dft", "energy_above_hull_meV_per_atom": 0, "magnetic_order": "none"}, "notes_on_the_results": {"notes": ["Every transition is moved up by 0.95 eV, which makes the least direct gap 6.00 eV, as in HSE06. The band gap in HSE06 is 5.92 eV, and without phonons nothing is absorbed between the two.", "The transition across r²SCAN's least direct gap, at the zone-boundary point k = (0.5, 0.5, 0), is weak: its Kane energy 2|p|²/m is 0.51 eV, as a mean over polarisations (0.55 across c and 0.43 along c). That is summed over the 2 transitions within about 0.03 eV of the lowest. The first transition at that point whose mean Kane energy is 1 eV or more lies 0.59 eV higher.", "The polarisations' onsets lie close together: their spread, from where one reaches 1 per μm to where all do, is 0.03 eV.", "Up to 13 eV, the mean ε₂, smoothed, has a peak of 5.8 at 9.2 eV.", "The onsets share the error of HSE06's gap. In our tests on crystals other than halides to which it gave 4 to 6 eV, HSE06 missed 14 measured band gaps by 0.4 eV on average, nearly always too narrow, and 28 edges of absorption by as much, either way."]}, "run_times": {"this_property": ["HSE06 single point with band energies (42 atoms, 3×3×3 k-mesh, bands at 5 k-points): 61 s on 16 vCPUs (AMD EPYC).", "r²SCAN single point with independent-particle optics, 2 runs (42 atoms, 54 k-points): 13 s (1 k-point for the optics, 70 empty bands) and 7.8 min (105 empty bands) on 16 vCPUs (AMD EPYC).", "Together these used 2.4 vCPU-hours."]}}